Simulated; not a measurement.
{"series": "Capture at the levels of Si_Hf–v_O in monoclinic HfO₂", "what_changes": "the charge", "about": "These values are gathered from the members' own records, and the series may have further members that aren't given here. A pair of members is compared in the methods that have both. The methods disagree on it if two put it in opposite orders, each by more than any stated margin, and it's otherwise too close to tell if one is within that margin. Signs are counted likewise. A percentage is null where the mean size is within the margin. Agreement between methods doesn't show that they're right.", "quantities": [{"quantity": "the level above the valence band, in eV", "methods_and_checks": ["DFT, in supercells of 120 to 224 sites, with the screened hybrid HSE06, r²SCAN with 1/ε∞ of exact exchange (DD-r²SCAN), the middle-range hybrid HISS and plain r²SCAN. Each has its own band edges and its own curves, along the line between the two charges' minima. A small v is a vacancy. HSE06's levels passed their lab check, missing 55 measured ones, mostly in Si, Ge and GaN, by 0.13 eV on average (10% of the gap), while HISS's and r²SCAN's failed it. HSE06's differences within a host missed by 0.14 eV, nearly their own mean size, its only three in oxides were about 0.4 eV too shallow, and no gate oxide or silicon nitride was checked."], "members": [{"member": "(+2/+1)", "note": "It lies on site 2 of O's 2 kinds (3 Hf at a mean 2.08 Å in the crystal). +1 is never the stable charge.", "HSE06": 4.28, "DD-r²SCAN": 4.7, "HISS": 4.91, "r²SCAN": 3.45}, {"member": "(0/-1)", "note": "It lies on site 2 of O's 2 kinds (3 Hf at a mean 2.08 Å in the crystal). Its own record has further notes.", "HSE06": 4.57, "DD-r²SCAN": 4.98, "HISS": 5.21, "r²SCAN": 3.68}, {"member": "(-1/-2)", "note": "It lies on site 2 of O's 2 kinds (3 Hf at a mean 2.08 Å in the crystal).", "HSE06": 5.22, "DD-r²SCAN": 5.82, "HISS": 6.0, "r²SCAN": 4.47}], "agreement": {"margin": 0.03, "all methods": {"on_each_member's_sign": {"agree": 3, "disagree": 0}, "on_each_pair's_order": {"agree": 3, "disagree": 0}}, "DD-r²SCAN against HSE06": {"on_each_member's_sign": {"agree": 3, "disagree": 0}, "on_each_pair's_order": {"agree": 3, "disagree": 0}, "mean_difference": 0.477, "mean_absolute_difference_as_percent_of_the_mean_size": 10.2, "mean_absolute_difference_in_changes_between_members_as_percent_of_their_mean_size": 20.2}, "HISS against HSE06": {"on_each_member's_sign": {"agree": 3, "disagree": 0}, "on_each_pair's_order": {"agree": 3, "disagree": 0}, "mean_difference": 0.683, "mean_absolute_difference_as_percent_of_the_mean_size": 14.6, "mean_absolute_difference_in_changes_between_members_as_percent_of_their_mean_size": 16.0}, "r²SCAN against HSE06": {"on_each_member's_sign": {"agree": 3, "disagree": 0}, "on_each_pair's_order": {"agree": 3, "disagree": 0}, "mean_difference": -0.823, "mean_absolute_difference_as_percent_of_the_mean_size": 17.6, "mean_absolute_difference_in_changes_between_members_as_percent_of_their_mean_size": 14.9}}}, {"quantity": "the mean of the two charges' relaxation energies, in eV", "methods_and_checks": ["DFT, in supercells of 120 to 224 sites, with the screened hybrid HSE06, r²SCAN with 1/ε∞ of exact exchange (DD-r²SCAN), the middle-range hybrid HISS and plain r²SCAN. Each has its own band edges and its own curves, along the line between the two charges' minima. A small v is a vacancy. These missed their lab check: 20 in HSE06, mostly in GaN, were too large by 0.17 eV on average (53% of their mean), as an offset and not a factor, though changes within a host were good to 28%."], "members": [{"member": "(+2/+1)", "note": "It lies on site 2 of O's 2 kinds (3 Hf at a mean 2.08 Å in the crystal). +1 is never the stable charge.", "HSE06": 1.36, "DD-r²SCAN": 1.43, "HISS": 1.47, "r²SCAN": 1.27}, {"member": "(0/-1)", "note": "It lies on site 2 of O's 2 kinds (3 Hf at a mean 2.08 Å in the crystal). Its own record has further notes. HSE06's and r²SCAN's rest on an extended curve.", "HSE06": 1.36, "DD-r²SCAN": 1.42, "HISS": 1.48, "r²SCAN": 1.24}, {"member": "(-1/-2)", "note": "It lies on site 2 of O's 2 kinds (3 Hf at a mean 2.08 Å in the crystal).", "HSE06": 0.78, "DD-r²SCAN": 0.81, "HISS": 0.85, "r²SCAN": 0.68}], "agreement": {"margin": 0.03, "all methods": {"on_each_member's_sign": {"agree": 3, "disagree": 0}, "on_each_pair's_order": {"disagree": 0}}, "DD-r²SCAN against HSE06": {"on_each_member's_sign": {"agree": 3, "disagree": 0}, "on_each_pair's_order": {"disagree": 0}, "mean_difference": 0.0533, "mean_absolute_difference_as_percent_of_the_mean_size": 4.6, "mean_absolute_difference_in_changes_between_members_as_percent_of_their_mean_size": 6.9}, "HISS against HSE06": {"on_each_member's_sign": {"agree": 3, "disagree": 0}, "on_each_pair's_order": {"disagree": 0}, "mean_difference": 0.1, "mean_absolute_difference_as_percent_of_the_mean_size": 8.6, "mean_absolute_difference_in_changes_between_members_as_percent_of_their_mean_size": 8.6}, "r²SCAN against HSE06": {"on_each_member's_sign": {"agree": 3, "disagree": 0}, "on_each_pair's_order": {"disagree": 0}, "mean_difference": -0.103, "mean_absolute_difference_as_percent_of_the_mean_size": 8.9, "mean_absolute_difference_in_changes_between_members_as_percent_of_their_mean_size": 5.2}}}, {"quantity": "the classical barrier to capturing an electron, in eV, where the level is in the gap and the curves give one under 2.5", "methods_and_checks": ["DFT, in supercells of 120 to 224 sites, with the screened hybrid HSE06, r²SCAN with 1/ε∞ of exact exchange (DD-r²SCAN), the middle-range hybrid HISS and plain r²SCAN. Each has its own band edges and its own curves, along the line between the two charges' minima. A small v is a vacancy. These missed their lab check: half of 16 in HSE06 were 0.12 to 2.3 eV where the measured activation energy is under 0.09, so a high one doesn't show that the real capture is slow."], "members": [{"member": "(+2/+1)", "note": "It lies on site 2 of O's 2 kinds (3 Hf at a mean 2.08 Å in the crystal). +1 is never the stable charge. HSE06's, DD-r²SCAN's and HISS's rest on an extended curve.", "HSE06": 0.01, "DD-r²SCAN": 0.07, "HISS": 0.02, "r²SCAN": 0.0}, {"member": "(0/-1)", "note": "It lies on site 2 of O's 2 kinds (3 Hf at a mean 2.08 Å in the crystal). Its own record has further notes. HSE06's, DD-r²SCAN's, HISS's and r²SCAN's rest on an extended curve.", "HSE06": 0.06, "DD-r²SCAN": 0.0, "HISS": 0.05}, {"member": "(-1/-2)", "note": "It lies on site 2 of O's 2 kinds (3 Hf at a mean 2.08 Å in the crystal).", "HSE06": 0.02, "DD-r²SCAN": 0.0, "HISS": 0.02}]}]}